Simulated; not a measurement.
{"formula": "AuGaAl", "space_group": "P4/nmm", "property": "electric field gradients and quadrupole couplings", "method": {"name": "r²SCAN", "program": "dft", "known_error": "In our tests on 74 crystals, 83 quadrupole couplings of various elements lay typically 10% from the measured ones, and within 25% four times in five, though small ones can be far off."}, "notes": ["Spin–orbit coupling is left out, which can move the gradients at and beside Au. In our tests it moved some heavy elements' by next to nothing, and Bi's in Bi₂Se₃ by over half."], "caution": "Some of these results are doubtful; see the notes after them.", "structure": {"origin_choice": 2, "cell": {"a": 4.287, "c": 6.001}, "sites": [["Au", "2c", 0.25, 0.25, 0.2612], ["Ga", "2a", 0.75, 0.25, 0], ["Al", "2b", 0.75, 0.25, 0.5]], "relaxed_in": "r²SCAN", "starting_structure": "a calculated one from the Open Quantum Materials Database"}, "values": {"sites": null}, "ground_state": {"method": "r²SCAN", "program": "dft", "energy_above_hull_meV_per_atom": 0, "magnetic_order": "none"}, "notes_on_the_results": {"notes": ["The gradients are for atoms at rest. Vzz is the tensor's principal value of largest size, in 10²¹ V/m², and η its asymmetry. C_Q is the size of eQVzz/h, for ¹⁹⁷Au, which has spin 3/2 and Q = +547 mb (Stone, IAEA, INDC(NDS)-0833, 2021). None is given as a value, since a gradient at Au didn't settle.", "The gradient at Au didn't settle, since its Vzz of about +0.37 changes by 0.41 on a coarser mesh of k-points.", "Vzz at other sites: Ga −2.20, Al +0.70.", "At another element's site that isn't called unsure, a coarser mesh of k-points may change the gradient by up to a quarter, or by 0.04 × 10²¹ V/m² where it is small."]}, "run_times": {"this_property": ["r²SCAN single point with electric field gradients (6 atoms, 3,528 k-points, 800 eV cutoff): 27 s on 16 vCPUs (Intel Xeon).", "r²SCAN single point with electric field gradients (6 atoms, 1,694 k-points, 800 eV cutoff): 48 s on 4 vCPUs (Intel Xeon).", "Together these used 10 vCPU-minutes."]}}